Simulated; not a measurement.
{"formula": "KMo3O9", "space_group": "C2/m", "property": "relaxed structure and ground state", "method": {"name": "r²SCAN+D3", "program": "dft", "in_general": "The crystal is relaxed with density functional theory in a plane-wave PAW code, using r²SCAN+D3, with spin. That is r²SCAN, a meta-GGA functional, with the D3(BJ) correction for dispersion forces. DFT starts from a learned potential's guess (PET-MAD or PET-OMat) where that lies near the starting structure, and from the starting structure too where the guess goes far. A few collinear magnetic orders are tried wherever a moment survives, and the relaxation keeps the starting symmetry unless such an order lowers it. All this is at 0 K, for perfectly ordered crystals, without zero-point energy, spin–orbit coupling or a Hubbard U. D3 adds an attraction between pairs of atoms, whose strength goes by their elements and their numbers of neighbours. It is used with Becke–Johnson damping and without its three-body term. D4 has one, but its pair terms differ too, since they depend on charges and have other fitted numbers. In the binding between layers, chains or molecules, that difference outweighed the triples in about half of 38 crystals that we compared. For some elements the pairs' strength can change abruptly with the number of neighbours, which put steps of up to 75 meV per atom in the energies of their measured crystals as we scaled the cells. Such steps turned up with Cr, Mn, Fe, Co, Ni, Ge, Mo, Tc, Ru, Pd, In, Sn, W, Re, Tl and Pb, though seldom with some of them."}, "notes": ["The dispersion term of r²SCAN+D3 can change abruptly with an atom's number of neighbours. As we scaled measured crystals' cells, this put steps of up to 13 meV per atom in the energies of some with Mo. We didn't check this crystal or its elements' references for such a step. One could make its cell and energy wrong."], "values": {"volume_Å3_per_atom": 13.35, "density_g_per_cm3": 4.5, "formation_energy_eV_per_atom": -2.159, "band_gap_eV": 0.73, "least_direct_gap_eV": 0.76, "magnetic_order": "none"}, "structure": {"cell": {"a": 14.253, "b": 7.655, "c": 6.371, "beta": 92.43}, "sites": [["K", "4i", 0.1849, 0, 0.8393], ["Mo", "4i", 0.3742, 0, 0.3607], ["Mo", "8j", 0.0619, 0.2403, 0.2666], ["O", "4g", 0, 0.2404, 0], ["O", "4i", 0.04, 0, 0.2956], ["O", "4i", 0.2705, 0, 0.4831], ["O", "4i", 0.3465, 0, 0.0991], ["O", "4i", 0.4598, 0, 0.6946], ["O", "8j", 0.0845, 0.2628, 0.5872], ["O", "8j", 0.1744, 0.2389, 0.1978]], "relaxed_in": "r²SCAN+D3", "starting_structure": "a measured one from the Crystallography Open Database", "before_relaxation": {"space_group": "C2/m", "cell": {"a": 14.299, "b": 7.737, "c": 6.394, "beta": 92.62}, "sites": [["K", "4i", 0.183, 0, 0.8351], ["Mo", "4i", 0.377, 0, 0.3594], ["Mo", "8j", 0.0601, 0.2396, 0.269], ["O", "4g", 0, 0.2415, 0], ["O", "4i", 0.0401, 0, 0.2951], ["O", "4i", 0.2739, 0, 0.4824], ["O", "4i", 0.3473, 0, 0.0967], ["O", "4i", 0.4615, 0, 0.6897], ["O", "8j", 0.0835, 0.2622, 0.5911], ["O", "8j", 0.1726, 0.2412, 0.2037]]}}, "measured": ["Measured at an unlisted temperature: a = 14.299 Å, b = 7.737 Å, c = 6.394 Å and β = 92.62° (Zeitschrift für Naturforschung B 32, 365, 1977; COD 7221173). The relaxed volume is 1.7% smaller. In the measured cell, the relaxed fractional coordinates put every atom within 0.05 Å of its measured place."], "notes_on_the_results": {"notes": ["Relaxed KMo₃O₉: space group C2/m, 26 atoms in the primitive cell, 13.35 Å³ per atom, 4.50 g/cm³", "Neighbours: K has 11 O at 2.62 to 3.41 Å [1 more O at 3.64 Å]. Mo1 has 6 O (2 at 1.70, 2 at 1.93 and 2 at 2.41 Å, the nearest two 106° apart) [MoO₆ octahedron, uneven bonds, angles 70 to 106°]. Mo2 has 6 O (5 at 1.68 to 2.06 and 1 at 2.33 Å) [MoO₆ octahedron, uneven bonds, angles 73 to 101°]. O1 has 2 Mo at 1.88 Å (180° apart) and 2 K at 3.41 Å. O2 has 2 Mo at 1.88 Å (157° apart) and 1 K at 3.28 Å. O3 and O4 have 1 Mo at 1.70 Å and 1 K at 2.62 to 2.78 Å. O5 has 4 Mo (2 at 2.03 and 2 at 2.41 Å, the nearest two 157° apart). O6 has 3 Mo (1 at 1.93, 1 at 2.06 and 1 at 2.33 Å, the nearest two 106° apart) and 1 K at 2.91 Å. O7 has 1 Mo at 1.68 Å and 2 K at 2.85 and 2.93 Å. The shortest Mo–Mo distance is 3.20 Å and K–Mo 3.78 Å.", "Formation energy: −2.159 eV per atom, from bcc K (space group Im-3m), bcc Mo (space group Im-3m) and O₂ molecules.", "Magnetism: no moments. No lower state came from starting with parallel or opposed spins.", "Band gap (r²SCAN+D3): 0.73 eV, indirect, from the zone-boundary point k = (0.5, 0.5, 0) to a point near k = (0.25, 0.5, −0.3). The least direct gap is 0.76 eV, at the zone-boundary point k = (0.5, 0.5, 0). Here k is in the reciprocal axes of the conventional cell."]}, "run_times": {"this_calculation": ["The learned potential PET-MAD, first guess at the structure, which DFT may not use (26 atoms): 11 s on 4 vCPUs (Intel Xeon).", "r²SCAN+D3 single point, 2 runs (26 atoms): 13 s (30 k-points, spin-polarised) and 18 s (120 k-points) on 16 vCPUs.", "r²SCAN+D3 single point, 2 runs (26 atoms, 24 k-points, light settings): 18 s and 49 s (spin-polarised) on 4 vCPUs (AMD EPYC).", "r²SCAN+D3 relaxation (26 atoms, 30 k-points, 8 steps): 12 s on 16 vCPUs (Intel Xeon).", "r²SCAN+D3 single point with band energies, 2 runs (26 atoms, 72 k-points): 8 s (bands at 38 k-points) and 25 s (bands at 131 k-points) on 16 vCPUs (AMD EPYC).", "s-dftd3, D3 dispersion energies at several volumes (26 atoms): 1 s on 4 vCPUs (AMD EPYC).", "Together these used 26 vCPU-minutes."]}}